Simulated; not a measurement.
{"formula": "Ca3HfZr2N6", "space_group": "C2/m", "property": "Seebeck coefficient against doping and temperature", "of": {"carriers": "holes"}, "method": {"name": "Boltzmann equation at a constant relaxation time, on HSE06's bands with spin–orbit coupling, as our own script fitted them to its levels and r²SCAN's", "program": "The DFT code and BoltzTraP2 26.3.1", "known_error": "In our tests on 16 doped crystals with gaps under 1 eV in r²SCAN, it missed 66 measured coefficients by 20 μV/K in the median, and nine in ten by under 70."}, "notes": ["BoltzTraP2 interpolated the bands from 389 k-points that symmetry leaves distinct, and misses further points near the edges by about 2 meV.", "Each mass is that of one parabolic band with as many holes and the same conductivity or Seebeck coefficient.", "The values without an axis are for grains of all orientations side by side. In so low a symmetry the axes are the conductivity's principal ones, which are found anew at each doping and temperature.", "While one sign of carrier conducts, the coefficient depends on how the relaxation time changes with energy, and not on its length. The second set of values has scattering in proportion to the density of states, which in doped crystals missed measurements by more, nearly always falling short, and sometimes had the wrong sign.", "Doping only moves the Fermi level in the static crystal's bands, which is crude at 10²¹ per cm³. Phonon drag and polarons are left out, and whether the crystal can be so doped or so heated isn't calculated."], "caution": "Some of these results are doubtful; see the notes after them.", "structure": {"cell": {"a": 14.691, "b": 3.3, "c": 6.767, "beta": 105.31}, "sites": [["Ca", "2a", 0, 0, 0], ["Ca", "4i", 0.3335, 0, 0.6664], ["Hf", "2c", 0, 0, 0.5], ["Zr", "4i", 0.3337, 0, 0.1672], ["N", "4i", 0.1578, 0, 0.6016], ["N", "4i", 0.1744, 0, 0.0638], ["N", "4i", 0.4927, 0, 0.2718]], "relaxed_in": "r²SCAN", "starting_structure": "a calculated one from the Alexandria database"}, "values": {"net_doping_per_cm3": [1e+18, 1e+19, 1e+20, 1e+21], "seebeck_coefficient_microvolt_per_K": {"300 K": [431, 247, 107, 35], "600 K": [554, 358, 181, 72], "900 K": [624, 427, 240, 108]}, "seebeck_coefficient_with_scattering_by_density_of_states_microvolt_per_K": {"300 K": [337, 158, 57, -3], "600 K": [460, 267, 108, 4], "900 K": [529, 333, 153, 20]}, "seebeck_coefficient_by_axis_microvolt_per_K": {"best conducting": {"300 K": [429, 245, 108, 31], "600 K": [553, 358, 179, 64], "900 K": [619, 422, 234, 105]}, "second": {"300 K": [431, 248, 106, 31], "600 K": [551, 356, 179, 67], "900 K": [620, 424, 237, 99]}, "third": {"300 K": [436, 250, 108, 50], "600 K": [560, 365, 190, 92], "900 K": [640, 445, 260, 130]}}, "conductivity_over_relaxation_time_1e18_per_ohm_m_s": {"300 K": [0.055, 0.53, 4.9, 34], "600 K": [0.049, 0.48, 4.6, 33], "900 K": [0.043, 0.43, 4.1, 31]}, "conductivity_over_relaxation_time_by_axis_1e18_per_ohm_m_s": {"best conducting": {"300 K": [0.068, 0.66, 6.1, 39], "600 K": [0.06, 0.6, 5.7, 38], "900 K": [0.053, 0.52, 5.0, 36]}, "second": {"300 K": [0.067, 0.65, 6.0, 39], "600 K": [0.059, 0.59, 5.5, 38], "900 K": [0.052, 0.52, 4.9, 35]}, "third": {"300 K": [0.029, 0.29, 2.7, 23], "600 K": [0.027, 0.27, 2.6, 23], "900 K": [0.025, 0.25, 2.5, 22]}}, "undoped_seebeck_coefficient_microvolt_per_K": {"900 K": -305}, "undoped_seebeck_coefficient_with_scattering_by_density_of_states_microvolt_per_K": {"900 K": -263}, "undoped_seebeck_coefficient_by_axis_microvolt_per_K": {"best conducting": {"900 K": -226}, "second": {"900 K": -222}, "third": {"900 K": -512}}, "undoped_conductivity_over_relaxation_time_1e18_per_ohm_m_s": {"900 K": 0.0017}, "undoped_conductivity_over_relaxation_time_by_axis_1e18_per_ohm_m_s": {"best conducting": {"900 K": 0.0018}, "second": {"900 K": 0.0018}, "third": {"900 K": 0.0014}}, "undoped_carriers_of_each_sign_per_cm3": {"900 K": 1.3e+16}, "fermi_level_below_the_valence_band_top_eV": {"300 K": [-0.06, 0.01, 0.11, 0.36], "600 K": [-0.19, -0.06, 0.08, 0.35], "900 K": [-0.35, -0.16, 0.03, 0.32]}, "conductivity_mass_in_electron_masses": {"300 K": [0.51, 0.53, 0.57, 0.83], "600 K": [0.58, 0.58, 0.61, 0.86], "900 K": [0.65, 0.66, 0.68, 0.91]}, "seebeck_mass_in_electron_masses": {"300 K": [0.62, 0.66, 0.84, 1.2], "600 K": [0.8, 0.81, 0.88, 1.2], "900 K": [0.92, 0.92, 0.97, 1.3]}, "highest_power_factor_over_relaxation_time_1e10_W_per_m_K2_s": {"300 K": 5.7, "600 K": 17, "900 K": 36}, "doping_at_that_power_factor_per_cm3": {"300 K": 1e+20, "600 K": 1e+21, "900 K": 1e+21}, "seebeck_coefficient_at_that_power_factor_microvolt_per_K": {"300 K": 107, "600 K": 72, "900 K": 108}, "with_a_coefficient_of_at_least_100_microvolt_per_K": {"highest_power_factor_over_relaxation_time_1e10_W_per_m_K2_s": {"600 K": 16}, "doping_at_that_power_factor_per_cm3": {"600 K": 2e+20}, "seebeck_coefficient_at_that_power_factor_microvolt_per_K": {"600 K": 128}}, "gap_of_these_bands_eV": 1.38}, "ground_state": {"method": "r²SCAN", "program": "dft", "energy_above_hull_meV_per_atom": 1, "magnetic_order": "none"}, "notes_on_the_results": {"notes": ["The bands are r²SCAN's, corrected by a fit to HSE06's own levels at 42 k-points. Near the edges the fit misses a point that is left out of it by about 3 meV, on average.", "The bands have a gap of 1.38 eV, against a gap of 0.81 eV in r²SCAN with spin–orbit coupling.", "Within 0.3 eV of their top, the valence bands have maxima at Γ (one valley) and at Γ (one valley, 0.06 eV lower).", "The undoped values hang on the gap, and the coefficient above all on the assumption that electrons and holes have the same relaxation time. At 900 K they hold only for a perfect crystal, since a real one's defects can outnumber so few carriers. At 300 and 600 K the gap is too wide for the sums to give them.", "The highest power factor is sought among the dopings of 10¹⁷ to 10²¹ per cm³ that give the coefficient the carriers' own sign, and leave the Fermi level within 0.5 eV of the gap. At 600 and 900 K it is still rising at one of those limits. At 600 K its coefficient is under 100 μV/K in size, so the carriers' own conduction of heat would leave a poor thermoelectric.", "The remaining notes are on the crystal's structure and ground state.", "At its size, the gap in r²SCAN is typically 20 to 40% too narrow, by our tests, and can be under half the real one."]}, "run_times": {"this_property": ["r²SCAN+SOC single point with band energies, 6 runs (12 atoms, 135 k-points): from 12 s (bands at 12 k-points) to 52 s (bands at 83 k-points) on 16 vCPUs, summing to 2.8 min.", "Gaussian-process model of a hybrid's correction to the bands, 3 runs: 1 to 2 s each on 4 vCPUs (Intel Xeon), summing to 4 s.", "HSE06+SOC single point with band energies, 2 runs (12 atoms, 30 k-points, light settings): 58 s (bands at 12 k-points) and 73 s (bands at 18 k-points) on 16 vCPUs (AMD EPYC).", "BoltzTraP2, band interpolation and Boltzmann transport (12 atoms, 9 bands, 389 irreducible k-points): 8 s on 4 vCPUs (Intel Xeon).", "BoltzTraP2, band interpolation and search for valleys (12 atoms, 9 bands, 389 irreducible k-points): 5 s on 4 vCPUs (AMD EPYC).", "Together these used 80 vCPU-minutes."]}}